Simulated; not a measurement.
{"formula": "RuAgSn4", "space_group": "I4/mcm", "property": "plasma frequency and Fermi velocity", "method": {"name": "r²SCAN", "program": "The DFT code and BoltzTraP2 26.3.1", "known_error": "In our tests on 28 metals, its plasma frequencies missed the measured ones by 13% in the median and were mostly too high, most of all in the magnets Fe and FeSn, at 1.7 and 2.6 times the measured."}, "notes": ["BoltzTraP2 interpolated the bands from 210 irreducible k-points. The sums over the Fermi surface are at 300 K, without spin–orbit coupling. The plasma frequency is Drude's, unscreened. All electrons are taken to have one mean free path λ, which isn't calculated. Correlations that make electrons heavier are left out.", "The remaining notes are on the crystal's structure and ground state.", "r²SCAN puts grey tin, the reference for Sn, about 0.1 eV per atom too far below white tin, the metal (against the real difference in Mehl et al., arXiv:2010.07168). So a metal's formation energy can be about 0.1 eV too high for each Sn atom, as our fit to measured intermetallics also finds, with a wide scatter. That changes its energy above the hull only where elemental Sn is a competing phase."], "values": {"plasma_frequency_eV": 3.58, "rms_fermi_velocity_1e5_m_per_s": 5.13, "resistivity_times_mean_free_path_1e-16_ohm_m2": 21.2, "lowest_plasma_frequency_eV": 3.44, "highest_plasma_frequency_eV": 3.84, "resistivity_times_mean_free_path_along_best_axis_1e-16_ohm_m2": 18.6, "resistivity_times_mean_free_path_along_worst_axis_1e-16_ohm_m2": 22.8}, "structure": {"cell": {"a": 6.698, "c": 11.449}, "sites": [["Ru", "4a", 0, 0, 0.25], ["Ag", "4c", 0, 0, 0], ["Sn", "16l", 0.1568, 0.6568, 0.1402]], "relaxed_in": "r²SCAN", "starting_structure": "a calculated one, made by putting other elements into a structure from the Materials Project or the Crystallography Open Database and relaxing it with the learned potential PET-OMat"}, "ground_state": {"method": "r²SCAN", "program": "dft", "energy_above_hull_meV_per_atom": 56, "magnetic_order": "none"}, "notes_on_the_results": {"notes": ["The plasma frequency is 3.44 eV in the ab plane and 3.84 along c, with a root mean square of 3.58. On their own k-mesh, these sums have 0.40 states per eV and atom at the Fermi level.", "The resistivity times λ is 22.8 × 10⁻¹⁶ Ω m² in the ab plane and 18.6 along c, with a harmonic mean of 21.2."]}, "run_times": {"this_property": ["r²SCAN single point with band energies (12 atoms, 200 k-points, bands at 38 k-points): 18 s on 4 vCPUs (AMD EPYC).", "r²SCAN single point with band energies, 4 runs (12 atoms, 200 k-points): from 9 s (bands at 84 k-points) to 31 s (bands at 320 k-points) on 16 vCPUs (AMD EPYC), summing to 89 s.", "BoltzTraP2, band interpolation and Boltzmann transport, 3 runs (12 atoms, 5 bands): from 4 s (38 irreducible k-points) to 5 s (210 irreducible k-points) on 4 vCPUs (AMD EPYC), summing to 13 s.", "Together these used 26 vCPU-minutes."]}}